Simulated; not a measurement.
{"formula": "CdZnGe2As4", "space_group": "I-4", "property": "shifts of the vibrations at Γ with pressure", "method": {"name": "harmonic modes at Γ, from force constants by perturbation theory in r²SCAN, in cells with 1% less and more volume, with the shape and atoms relaxed", "program": "The DFT code, with our own scripts for the modes and their slopes", "known_error": "In our tests on 14 insulators without moments, half of 62 measured slopes, all under 10 cm⁻¹ per GPa, were met within 0.4, and nine in ten within 1.1."}, "notes": ["A Grüneisen parameter is −d ln ν/d ln V, and a slope is that times the frequency over the bulk modulus, both at zero pressure and 0 K.", "In our tests, two codes' Grüneisen parameters differed by up to 0.15 for lines above 170 cm⁻¹, and mostly by up to 0.4 for those from 90 to 150, and none under 90 was compared. For a line near 90 cm⁻¹ that pressure softens fast, they were −5.9 and −4.4.", "Polar modes are taken at their transverse frequencies."], "caution": "The crystal's structure or ground state is in some doubt; see the notes after the results.", "structure": {"cell": {"a": 5.818, "c": 11.29}, "sites": [["Cd", "2a", 0, 0, 0], ["Zn", "2c", 0, 0.5, 0.25], ["Ge", "2b", 0, 0, 0.5], ["Ge", "2d", 0, 0.5, 0.75], ["As", "8g", 0.2352, 0.2386, 0.6298]], "relaxed_in": "r²SCAN", "starting_structure": "a calculated one from the Open Quantum Materials Database"}, "values": {"highest_mode_slope_cm-1_per_GPa": 6.0, "highest_mode_gruneisen_parameter": 1.48, "least_gruneisen_parameter_of_modes_from_50_cm-1": -1.5, "modes": [{"frequency_cm-1": 58, "symmetry": "E", "allowed_in": "Raman and infrared", "gruneisen_parameter": -1.5, "slope_cm-1_per_GPa": -1.3, "kinetic_energy_and_motion": "As 37%, Cd 35%, Zn 19%"}, {"frequency_cm-1": 78, "symmetry": "B", "allowed_in": "Raman and infrared", "gruneisen_parameter": 0.2, "slope_cm-1_per_GPa": 0.3, "kinetic_energy_and_motion": "Cd 54%, As 25%, Ge 21%"}, {"frequency_cm-1": 94, "symmetry": "B", "allowed_in": "Raman and infrared", "gruneisen_parameter": 0.1, "slope_cm-1_per_GPa": 0.2, "kinetic_energy_and_motion": "Zn 48%, As 28%, Ge 23%"}, {"frequency_cm-1": 102, "symmetry": "E", "allowed_in": "Raman and infrared", "gruneisen_parameter": -0.1, "slope_cm-1_per_GPa": -0.1, "kinetic_energy_and_motion": "As 43%, Ge 38%"}, {"frequency_cm-1": 169, "symmetry": "E", "allowed_in": "Raman and infrared", "gruneisen_parameter": 1.5, "slope_cm-1_per_GPa": 3.8, "kinetic_energy_and_motion": "Zn 30%, Cd 27%, Ge 25%"}, {"frequency_cm-1": 186, "symmetry": "A", "allowed_in": "Raman", "gruneisen_parameter": 1.42, "slope_cm-1_per_GPa": 4.0, "kinetic_energy_and_motion": "As 100%"}, {"frequency_cm-1": 194, "symmetry": "A", "allowed_in": "Raman", "gruneisen_parameter": 1.15, "slope_cm-1_per_GPa": 3.4, "kinetic_energy_and_motion": "As 100%"}, {"frequency_cm-1": 203, "symmetry": "B", "allowed_in": "Raman and infrared", "gruneisen_parameter": 1.01, "slope_cm-1_per_GPa": 3.1, "kinetic_energy_and_motion": "As 36%, Ge 32%, Cd 22%"}, {"frequency_cm-1": 207, "symmetry": "A", "allowed_in": "Raman", "gruneisen_parameter": 1.36, "slope_cm-1_per_GPa": 4.3, "kinetic_energy_and_motion": "As 100%; stretches Ge–As"}, {"frequency_cm-1": 213, "symmetry": "E", "allowed_in": "Raman and infrared", "gruneisen_parameter": 1.77, "slope_cm-1_per_GPa": 5.8, "kinetic_energy_and_motion": "As 61%, Zn 26%; stretches Zn–As"}, {"frequency_cm-1": 222, "symmetry": "B", "allowed_in": "Raman and infrared", "gruneisen_parameter": 1.41, "slope_cm-1_per_GPa": 4.8, "kinetic_energy_and_motion": "As 61%, Zn 30%; stretches Zn–As"}, {"frequency_cm-1": 248, "symmetry": "B", "allowed_in": "Raman and infrared", "gruneisen_parameter": 1.42, "slope_cm-1_per_GPa": 5.4, "kinetic_energy_and_motion": "Ge 50%, As 50%; stretches Ge–As"}, {"frequency_cm-1": 250, "symmetry": "E", "allowed_in": "Raman and infrared", "gruneisen_parameter": 1.56, "slope_cm-1_per_GPa": 6.0, "kinetic_energy_and_motion": "Ge 50%, As 48%; stretches Ge–As"}, {"frequency_cm-1": 265, "symmetry": "E", "allowed_in": "Raman and infrared", "gruneisen_parameter": 1.28, "slope_cm-1_per_GPa": 5.2, "kinetic_energy_and_motion": "Ge 54%, As 45%; stretches Ge–As"}, {"frequency_cm-1": 267, "symmetry": "B", "allowed_in": "Raman and infrared", "gruneisen_parameter": 1.48, "slope_cm-1_per_GPa": 6.0, "kinetic_energy_and_motion": "As 53%, Ge 46%; stretches Ge–As"}], "bulk_modulus_GPa": 65, "percent_change_of_axes_for_1_percent_of_volume": {"a": 0.33, "c": 0.34}}, "ground_state": {"method": "r²SCAN", "program": "dft", "energy_above_hull_meV_per_atom": 10, "magnetic_order": "none"}, "notes_on_the_results": {"notes": ["A separate calculation of its harmonic spectrum, by frozen waves, found no imaginary mode at its own wavevectors.", "The remaining notes are on the crystal's structure and ground state.", "In r²SCAN, a gap as narrow as this crystal's is often half the real one, or less."]}, "run_times": {"this_property": ["r²SCAN relaxation in a fixed cell, 5 runs (8 atoms, 200 k-points): from 7 s (1 step) to 14 s (3 steps) on 16 vCPUs (AMD EPYC), summing to 56 s.", "r²SCAN DFPT Γ-point phonons with their ground state, 4 runs (8 atoms): from 28 s (200 k-points) to 2.2 min (800 k-points) on 16 vCPUs (AMD EPYC), summing to 6.4 min.", "Together these used 2.0 vCPU-hours."]}}